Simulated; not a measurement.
{"formula": "CsSrFe2Br8", "space_group": "P-1", "property": "orbital make-up of the electronic states", "method": {"name": "r²SCAN+U+rVV10 (U = 2.5 eV on Fe), with Löwdin's projections of the states", "program": "our DFT code", "known_error": "In our tests on eleven compounds of Cr to Ni, VASP's U, which acts on other orbitals than our DFT code's, gave the d states 1 to 9 points more of the valence edge, in one made the lowest empty state another band's, and moved the d states' centre up by up to 0.4 eV and the anion's p down by up to 0.6 in the five where those were compared, while another choice of orbitals often changes a share by 10 to 60% of itself."}, "notes": ["Our DFT code projects the states on free atoms' orbitals, made orthogonal by Löwdin's method, and our own script averages over energy, so counts and shares are approximate.", "A shell's centre is the mean energy of the middle 80% of its filled states, over all its element's atoms, and its marks are the means around their 10% and 90% points. Its count includes its share of the bonds, so a formally empty shell has one too.", "Energies are from the valence-band top, and states are counted down to −12 eV, or −17 for Cs 5p and Br 4p. A shell may have gaps between its marks, so its centre is a mean and needn't be a level. Weight in a distant band can pull a mark far out, and the centre too.", "The U lowers the filled states of the shell that it acts on and raises the empty ones, so these figures depend on its size.", "The shares of the highest filled and the lowest empty state are means over any states that are degenerate with them. Those within 0.3 eV can differ, since a flatter band nearby can outweigh that state.", "The rest of the states lies in shells that aren't named, such as most elements' outer s, or in no orbital, as between the atoms. Most metals' empty p shells aren't projected on, so their neighbours' counts and shares take in part of that weight.", "The empty d shell of Sr is projected on for the shares, and not for the counts.", "The empty d shell of Cs isn't projected on, so the other atoms' shares take in part of that weight.", "The d shell of Sr is wide enough to take in part of the neighbours' states, so its weight in the filled states can be too high.", "These states are calculated without spin–orbit coupling, which would split Br 4p and Cs 5p.", "The remaining notes are on the crystal's structure and ground state.", "In our tests on five chlorides and bromides, the gap in r²SCAN with a U was up to 1.5 eV too narrow.", "r²SCAN+U+rVV10 can choose the wrong magnetic order, or give one to a crystal that really has none.", "With a U, an order of the d orbitals can distort a crystal far more than it really does."], "caution": "The crystal's structure or ground state is in some doubt; see the notes after the results.", "values": {"filled_shells": {"Cs 5p": {"electrons_per_atom": 6.0, "centre_eV": -7.62, "lower_mark_eV": -7.9, "upper_mark_eV": -7.3}, "Fe 3d": {"electrons_per_atom": 6.1, "centre_eV": -5.17, "lower_mark_eV": -7.5, "upper_mark_eV": -1.2}, "Br 4p": {"electrons_per_atom": 5.6, "centre_eV": -2.42, "lower_mark_eV": -4.1, "upper_mark_eV": -1.1}}, "shares_within_0.3_eV_of_the_valence_band_top_percent": {"Fe 3d": 70, "Br 4p": 27, "Sr 4d": 1, "the rest": 1}, "shares_within_0.3_eV_of_the_conduction_band_bottom_percent": {"Fe 3d": 77, "Br 4p": 20, "Sr 4d": 1, "the rest": 2}, "shares_of_the_highest_filled_state_percent": {"Fe 3d": 69, "Br 4p": 30, "Sr 4d": 1, "the rest": 1}, "shares_of_the_lowest_empty_state_percent": {"Fe 3d": 73, "Br 4p": 22, "Sr 4d": 1, "the rest": 3}}, "structure": {"cell": {"a": 7.786, "b": 10.55, "c": 10.937, "alpha": 102.03, "beta": 93.01, "gamma": 91.72}, "sites": [["Cs", "1a", 0, 0, 0], ["Cs", "1f", 0.5, 0, 0.5], ["Sr", "1c", 0, 0.5, 0], ["Sr", "1h", 0.5, 0.5, 0.5], ["Fe", "2i", 0.0167, 0.7188, 0.4187], ["Fe", "2i", 0.4797, 0.272, 0.087], ["Br", "2i", 0.0025, 0.5115, 0.2878], ["Br", "2i", 0.0566, 0.901, 0.3342], ["Br", "2i", 0.2324, 0.266, 0.4625], ["Br", "2i", 0.2408, 0.2776, 0.9299], ["Br", "2i", 0.2524, 0.7266, 0.0231], ["Br", "2i", 0.2521, 0.7266, 0.57], ["Br", "2i", 0.436, 0.0871, 0.1823], ["Br", "2i", 0.4775, 0.4911, 0.2289]], "relaxed_in": "r²SCAN+U+rVV10 (U = 2.5 eV on Fe)", "starting_structure": "a calculated one from the Alexandria database"}, "ground_state": {"method": "r²SCAN+U+rVV10", "program": "our DFT code", "energy_above_hull_meV_per_atom": 96, "magnetic_order": "antiferromagnetic", "kind_of_order_is_decided_in_this_method": false}, "notes_on_the_results": {"notes": ["The highest energy at which Cs 5p holds most of the states is −7.31 eV, and the next band begins 1.95 eV above that.", "The remaining notes are on the crystal's structure and ground state.", "The crystal's relaxation began in space group C2/m with 12 atoms in the primitive cell, and didn't keep that symmetry.", "The magnetic order is undecided, since the lowest states are too close to rank with confidence.", "The gap depends on the order: in r²SCAN+U+rVV10 and on the same k-points, another state, with a net moment of 9.0 μB per formula unit, has a gap that is 0.07 eV narrower.", "Against the structure on which the magnetic orders were first compared, the lowest one's relaxation strains the crystal by up to 3.9% and shifts atoms by up to 0.50 Å.", "The electrons with a U may settle in several states, and this is the lowest that a search found in this cell."]}, "run_times": {"this_property": ["Our DFT code, r²SCAN+U+rVV10 single point with density of states, 2 runs (48 atoms, 3×3×3 k-mesh, 150-point k-mesh for the density of states, spin-polarised): 64 to 82 min each on 16 vCPUs (Intel Xeon).", "Of these, the runs added for the analysis of the shells (methods run: r²SCAN+U+rVV10) used 17 vCPU-hours.", "Of these, the runs added for the analysis of the band edges (methods run: r²SCAN+U+rVV10) used 22 vCPU-hours.", "A calculation may also rest on runs that weren't added for it."]}}